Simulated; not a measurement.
{"formula": "Fe2Si", "space_group": "P-3m1", "property": "phonon spectrum", "method": {"name": "harmonic phonons by finite displacements in r²SCAN", "program": "The DFT code for the forces and phonopy 4.13 for the interpolation, with our own scripts for the force constants and sums", "known_error": "In our tests on crystals that r²SCAN makes magnetic metals, the highest optical frequency at Γ, without any longitudinal shift, was typically 4% from the measured one and at worst 19% (12 crystals), but it gave a stable ferromagnet (hcp Co) a large imaginary mode in two programs."}, "notes": ["Those differ slightly, which adds to the error of any difference between the runs, and can by itself fail a check.", "The force constants are from frozen waves at 4 distinct wavevectors, on a superlattice that is at least 7 Å across.", "The electrons are smeared by 0.15 eV, which weakens any anomaly that comes from the Fermi surface.", "On a superlattice under 10 Å across the displacements may be off by 5% or more, since it has few of the long waves on which they rest.", "The sums over the modes are given whether or not the crystal survives to each temperature, and leave out anharmonicity, thermal expansion, the electrons' part and the spins' part.", "The k-points can move a metal's low modes far: in our tests a denser mesh raised one by half in one metal, and made a large imaginary one real in another.", "An instability that the Fermi surface causes between the calculated wavevectors could be missed, as could a weak one to a uniform strain.", "The Debye temperature is that of a Debye spectrum with the same mean frequency, and can lie far from the usual one, which rests on the sound waves.", "The dispersion's lines are in the reciprocal axes of the conventional cell, and run from Γ up to the wave that doubles the primitive cell. A point with * is interpolated, which is least sure for the lowest branches, and can make a real mode imaginary. On a superlattice under 10 Å across, a low mode with * can be off by half or more, as one was in our test of HfVGe.", "The remaining notes are on the crystal's structure and ground state.", "r²SCAN puts the magnetic metals Cr, Fe and Co too low in energy beside many of their compounds, so one that has been made can seem unstable, most of all where that element is among its competing phases.", "r²SCAN can give a metal moments that are too large, or that the real one lacks, and can choose the wrong order."], "structure": {"cell": {"a": 3.898, "c": 4.813}, "sites": [["Fe", "1a", 0, 0, 0], ["Fe", "1b", 0, 0, 0.5], ["Fe", "2d", "1/3", "2/3", 0.1789], ["Si", "2d", "1/3", "2/3", 0.6797]], "relaxed_in": "r²SCAN", "starting_structure": "a calculated one from the Materials Project"}, "values": {"has_imaginary_modes": false, "highest_frequency_cm-1": 400, "optical_frequencies_at_gamma_cm-1": [233, 233, 240, 249, 249, 283, 309, 309, 325, 337, 351, 357, 357, 380, 380], "frequencies_at_zone_boundary_cm-1": {"A": [133, 133, 151, 151, 221, 245, 290, 290, 299, 299, 300, 316, 364, 365, 365, 367, 371, 371], "M": [170, 171, 195, 204, 206, 212, 225, 252, 265, 279, 292, 314, 345, 362, 366, 380, 388, 393], "L": [188, 192, 198, 208, 215, 243, 245, 276, 278, 282, 284, 315, 334, 356, 358, 377, 384, 400]}, "dispersion_cm-1": {"(ζ, 0, 0)": {"ζ = 0": [0, 0, 0, 234, 234, 240, 249, 249, 283, 309, 309, 325, 337, 351, 357, 357, 380, 380], "ζ = 1/8*": [56, 60, 94, 230, 231, 235, 248, 249, 276, 300, 301, 326, 341, 352, 357, 362, 381, 384], "ζ = 1/4*": [107, 113, 177, 221, 221, 229, 248, 248, 255, 281, 284, 325, 350, 357, 361, 372, 384, 389], "ζ = 3/8*": [149, 154, 204, 208, 212, 225, 239, 245, 259, 272, 277, 321, 352, 361, 365, 376, 388, 392], "ζ = 1/2": [170, 171, 195, 204, 206, 212, 225, 252, 265, 279, 292, 314, 345, 362, 366, 380, 388, 393]}, "(ζ, ζ, 0)": {"ζ = 0": [0, 0, 0, 234, 234, 240, 249, 249, 283, 309, 309, 325, 337, 351, 357, 357, 380, 380], "ζ = 1/6*": [118, 129, 197, 216, 225, 237, 243, 245, 246, 277, 278, 322, 353, 355, 370, 373, 381, 390], "ζ = 1/4*": [158, 172, 199, 207, 211, 226, 243, 247, 269, 275, 281, 311, 351, 359, 375, 376, 382, 387], "ζ = 1/3*": [176, 187, 187, 201, 201, 214, 252, 252, 271, 292, 298, 298, 352, 352, 374, 374, 382, 387], "ζ = 1/2": [170, 171, 195, 204, 206, 212, 225, 252, 265, 279, 292, 314, 345, 362, 366, 380, 388, 393]}, "(0, 0, ζ)": {"ζ = 0": [0, 0, 0, 234, 234, 240, 249, 249, 283, 309, 309, 325, 337, 351, 357, 357, 380, 380], "ζ = 1/8*": [38, 38, 69, 220, 220, 243, 260, 260, 292, 308, 308, 324, 338, 353, 357, 357, 379, 379], "ζ = 1/4*": [74, 74, 132, 197, 197, 257, 273, 273, 295, 306, 306, 324, 348, 356, 360, 360, 377, 377], "ζ = 3/8*": [108, 108, 172, 172, 186, 267, 284, 284, 286, 302, 302, 325, 359, 363, 363, 363, 373, 373], "ζ = 1/2": [133, 133, 151, 151, 221, 245, 290, 290, 299, 299, 300, 316, 364, 365, 365, 367, 371, 371]}}, "density_of_states": {"bin_width_cm-1": 25, "percent_of_modes": [0, 0, 0, 1, 1, 2, 4, 7, 12, 10, 11, 12, 5, 6, 15, 13, 0]}, "mean_frequency_cm-1": 280, "mean_frequency_by_element_cm-1": {"Fe": 257, "Si": 326}, "debye_temperature_of_the_mean_frequency_K": 537, "widest_gap_cm-1": 0, "zero_point_energy_meV_per_atom": 52.1, "vibrational_free_energy_meV_per_atom": {"50 K": 52, "100 K": 51, "200 K": 43, "298 K": 26, "600 K": -65, "1000 K": -245}, "vibrational_entropy_J_per_K_mol_atoms": {"50 K": 0.4, "100 K": 3.4, "200 K": 12.6, "298 K": 20.5, "600 K": 36.5, "1000 K": 48.9}, "isochoric_heat_capacity_J_per_K_mol_atoms": {"50 K": 1.4, "100 K": 8.3, "200 K": 17.9, "298 K": 21.3, "600 K": 24.0, "1000 K": 24.6}, "isochoric_specific_heat_at_298_K_J_per_g_K": 0.457, "mean_on_site_force_constant_N_per_m": {"Fe": 234, "Si": 183}, "rms_displacement_along_one_axis_at_298_K_Å": {"Fe": 0.054, "Si": 0.061}, "rms_displacement_along_one_axis_at_0_K_Å": {"Fe": 0.036, "Si": 0.045}, "rms_displacement_by_axis_at_298_K_Å": {"Fe": {"c": 0.054, "perpendicular to c": 0.055}, "Si": {"c": 0.061, "perpendicular to c": 0.06}}}, "ground_state": {"method": "r²SCAN", "program": "dft", "energy_above_hull_meV_per_atom": 28, "magnetic_order": "antiferromagnetic"}, "notes_on_the_results": {"notes": ["The zone's boundary is listed only where a wave doubles the cell. The softest mode there has 88% of its kinetic energy on Fe and 12% on Si, and moves the atoms mostly perpendicular to c. Fe moves furthest.", "The spectrum has no gap wider than 6 cm⁻¹.", "The forces are those of its calculated antiferromagnetic order at 0 K."]}, "run_times": {"this_property": ["r²SCAN single point, 12 runs (12 atoms, 960 k-points, spin-polarised): 19 s to 2.3 min each on 16 vCPUs, summing to 22 min.", "r²SCAN single point, 14 runs (24 atoms, 480 k-points, spin-polarised): 4.7 to 8.3 min each on 16 vCPUs (AMD EPYC), summing to 95 min.", "phonopy, phonon spectrum and thermal properties from given force constants (6 atoms): 1 s on 4 vCPUs (AMD EPYC).", "phonopy, phonon density of states from given force constants (6 atoms): 1 s on 4 vCPUs (AMD EPYC).", "phonopy, phonon dispersion from given force constants (6 atoms): 1 s on 4 vCPUs (AMD EPYC).", "Together these used 31 vCPU-hours."]}}